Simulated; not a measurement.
{"formula": "CaRuO4", "space_group": "I4_1/amd", "property": "dielectric response", "method": {"name": "r²SCAN finite displacements for the vibrations and the Born charges, by forces and Berry phases, and HSE06 perturbation theory for the electronic permittivity, at 0 K, in its magnetic order", "program": "dft", "known_error": "In our tests of this method on magnetic insulators in which HSE06 gave a value, most of them with a U, the electronic permittivity was typically 5% from the measured one (12 crystals, whose mean errors reached 10%), and the static one typically 7% (15, many measured at room temperature, whose mean errors reached 21%), but no tested crystal had a moment on a 4d or 5d metal."}, "notes": ["Perturbation theory here doesn't take r²SCAN with spin, so the electronic permittivity is HSE06's, on the same structure.", "The indices and the reflectance, at normal incidence, hold well below the gap and above the vibrations, and the polarisability is by Clausius and Mossotti's relation. A single permittivity is a mean over directions, and the single index and the reflectance follow from the mean electronic permittivity. The principal indices are listed lowest first, and the birefringence is their spread.", "Tensors have x along a and y in the plane of a and b, and a Born tensor is that of the atom at its site's listed position, with a row for each direction of the field.", "The listed frequencies are harmonic, at Γ and transverse, with each degenerate set given once. Stability away from Γ wasn't calculated.", "The remaining notes are on the crystal's structure and ground state.", "r²SCAN can choose the wrong magnetic order, or give one to a crystal that really has none."], "caution": "Some of these results are doubtful; see the notes after them.", "values": {"static_permittivity": 13.2, "electronic_permittivity": 3.54, "ionic_permittivity": 9.68, "refractive_index": 1.88, "principal_refractive_indices": [1.833, 1.833, 1.977], "birefringence": 0.144, "reflectance_below_the_gap": 0.094, "electronic_polarisability_Å3_per_formula_unit": 9.68, "static_permittivity_tensor": [[7.72, 0, 0], [0, 7.72, 0], [0, 0, 24.2]], "electronic_permittivity_tensor": [[3.36, 0, 0], [0, 3.36, 0], [0, 0, 3.91]], "born_charges_e": [{"site": "Ca", "mean": 2.97, "tensor": [[2.74, 0, 0], [0, 2.74, 0], [0, 0, 3.44]]}, {"site": "Ru", "mean": 3.52, "tensor": [[3.22, 0, 0], [0, 3.22, 0], [0, 0, 4.13]]}, {"site": "O", "mean": -1.62, "tensor": [[-0.75, 0, 0], [0, -2.23, -0.97], [0, -0.88, -1.89]]}], "infrared_active_frequencies_cm-1": [139, 165, 205, 236, 271, 775, 800], "permittivity_that_each_adds": [6.45, 0.15, 1.41, 0.86, 0.07, 0.49, 0.25], "other_optical_frequencies_cm-1": [49, 91, 112, 121, 145, 207, 209, 225, 274, 282, 284, 306, 365, 801, 803, 855, 884], "highest_polar_longitudinal_frequency_cm-1": 884}, "structure": {"origin_choice": 2, "cell": {"a": 7.367, "c": 6.514}, "sites": [["Ca", "4a", 0, 0.75, 0.125], ["Ru", "4b", 0, 0.25, 0.375], ["O", "16h", 0, 0.0651, 0.2021]], "relaxed_in": "r²SCAN", "starting_structure": "a calculated one from the Alexandria database"}, "ground_state": {"method": "r²SCAN", "program": "dft", "energy_above_hull_meV_per_atom": 57, "magnetic_order": "antiferromagnetic"}, "notes_on_the_results": {"notes": ["Of the 9.68 that the ions add to the mean permittivity, 6.45 comes from the vibration at 139 cm⁻¹ (kinetic energy 62% O and 36% Ca), 1.41 from that at 205 cm⁻¹ (82% O and 10% Ca) and 0.86 from that at 236 cm⁻¹ (52% O and 43% Ca). The polar vibrations' mean frequency, weighted by what each adds and taken over inverse squares, is 157 cm⁻¹.", "The lowest optical vibration's kinetic energy is 100% O, and the highest one's 100% O.", "Where the gap without exact exchange is narrow or closed, as it is here, HSE06's electronic permittivity can be far off.", "The structure's symmetry forbids piezoelectricity.", "For comparison, the crystal was relaxed again and calculated wholly in PBEsol, with a U of 3.5 eV on Ru. Its volume there is 1.2% smaller. Its gap on the k-mesh is then 1.04 eV. That gives a mean electronic permittivity of 4.53 and a static one of 17.4, with the lowest vibration at 47 cm⁻¹. That relaxation, and any run in PBEsol with phonons or Berry phases, count in this record's times, but not in its values.", "The remaining notes are on the crystal's structure and ground state.", "Another structure of this formula, one from OQMD in space group Pbcn, lies 53 meV per atom below the crystal.", "Without a U, the gap in r²SCAN of a compound with moments on an open d shell can be several times too narrow.", "The ground state leaves out spin–orbit coupling, which is strong on Ru, and can change or remove the moments, and with them the order and any gap."]}, "run_times": {"this_property": ["r²SCAN finite-difference Γ-point phonons with their ground state (12 atoms, 5×5×5 k-mesh, spin-polarised): 1.9 min on 16 vCPUs (AMD EPYC).", "r²SCAN single point with Berry-phase polarisation, 3 runs (12 atoms, 6×6×6 k-mesh, spin-polarised): 21 to 32 s each on 4 vCPUs (AMD EPYC), summing to 83 s.", "r²SCAN single point with Berry-phase polarisation, 6 runs (12 atoms, 6×6×6 k-mesh, spin-polarised): 16 to 24 s each on 16 vCPUs (AMD EPYC), summing to 1.9 min.", "HSE06 single point (12 atoms, 45 k-points, spin-polarised): 25 s on 16 vCPUs (AMD EPYC).", "HSE06 DFPT permittivity and Born charges with their ground state (12 atoms, 45 k-points, further k-points of its own for the field's response, spin-polarised): 2.2 min on 32 vCPUs (AMD EPYC).", "PBEsol+U single point, 5 runs (12 atoms, spin-polarised): from 7 s (3×3×3 k-mesh, light settings) to 21 s (6×6×6 k-mesh) on 4 vCPUs (AMD EPYC), summing to 56 s.", "PBEsol+U search for the lowest filling of the orbitals, 2 runs (12 atoms, 3×3×3 k-mesh, spin-polarised, light settings): 7 s each on 4 vCPUs (AMD EPYC).", "PBEsol+U relaxation (12 atoms, 45 k-points, spin-polarised, 6 steps): 20 s on 4 vCPUs (AMD EPYC).", "PBEsol+U single point with band energies, 3 runs (12 atoms, 6×6×6 k-mesh, spin-polarised): from 23 s (bands at 18 k-points) to 36 s (bands at 60 k-points) on 4 vCPUs (AMD EPYC), summing to 90 s.", "PBEsol+U DFPT Γ-point phonons, permittivity and Born charges with their ground state (12 atoms, 5×5×5 k-mesh, further k-points of its own for the field's response, spin-polarised): 54 s on 16 vCPUs (AMD EPYC).", "Together these used 2.8 vCPU-hours."]}}